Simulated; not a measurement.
{"material": "amorphous SiO₂/largely crystalline HfO₂ with an oxide layer of Be, at 3.6×10¹⁴ cations/cm²", "family": "thinner and thicker dipole layers between amorphous silica and largely crystalline hafnia", "design": {"dopant": "Be", "codopant": null, "share": 50, "cations": 4}, "added_cations_1e14_per_cm2": {"Be": 3.63}, "method": "Learned potentials made this structure. NEP89 quenched the two films, and PET-MAD relaxed them, and then, with every mass set to 25 u, melted the middle of the stack at 5000 K, held it at 3200 K for 4.5 ps, cooled it to 1400 K in 9 ps and then to 100 K, and relaxed it. r²SCAN at 500 eV (PAW, Γ point, dipole correction) then relaxed it for up to 12 steps, towards 0.12 eV/Å. Atoms tagged 0 stayed where the potentials put them, and those tagged 2 moved as one body. The undoped stacks' and crystalline oxides' values were calculated beforehand in the DFT code, with the same PAW files. A threshold shift is the vacuum step of a blank, which is the same stack with a layer of HfO₂, less this stack's. The blank's layer has as many cations as this one. What HSE06 adds to the blank is taken from a blank with eight. No cell was tested for whether bonds still join the silica to the hafnia.", "check_against_measurements": "At this dose the method failed its check. With La, Al and Y, mean shifts from the blank were 0.165 V off, where predicting no shift gives 0.166, though the three came out in the measured order. From the stack with no layer, which wasn't the check's zero, they were 0.05 V off. The measured values were interpolated or scaled from other doses, and the other elements and quantities are unchecked at this one. No measured shift was compared for Be.", "limits": "There is no silicon channel, gate metal or fixed charge, and the layer was put at the interface by hand. The potentials have no explicit long-range electrostatics. PET-MAD's energies favour large dipoles more than r²SCAN's do, so it probably exaggerates differences between layers. The slab's free faces can set its gap. The melt's height is fixed by an assumed volume for each oxide, which the added thickness mostly repeats.", "note": "This is one small glass. Its step scatters from glass to glass by 0.6 to 1.2 V, depending on the layer, so only the mean of many is a prediction. A state's shares are as the DFT code divides it among the atoms, and another division would give other shares.", "zero_of_the_shifts": "The blank only adds HfO₂ to HfO₂, which should shift nothing, yet its vacuum step lies 0.21 ± 0.05 V from that of the stack with no layer, for an unknown cause. So the zero of these shifts is unsure by about that much, and those from the blank were mostly more negative than the measured ones.", "threshold_shift_of_all_cells_V": {"mean": 0.007, "standard_error": 0.064, "cells": 128, "mean_from_the_stack_with_no_layer": 0.22}, "r2SCAN": {"vacuum_step_hafnia_less_silica_eV": -2.248, "slab_gap_eV": 3.773, "highest_filled_state_shares": {"O": 0.93, "Si": 0.03, "Hf": 0.0, "Be": 0.04}, "lowest_empty_state_shares": {"O": 0.39, "Si": 0.0, "Hf": 0.61, "Be": 0.0}, "threshold_shift_V": 1.129, "largest_force_left_eV_per_angstrom": 0.107, "dopants": {"Be": {"effective_coordination_number": 3.41, "oxygen_bond_angstrom": 1.601, "share_of_its_oxygens_on_Si": 0.25, "share_of_its_oxygens_on_Hf": 0.75}}, "Si_O_Si_bridges": 47, "oxygens_on_one_Si": 3, "O_O_bonds": 0}, "HSE06_on_that_structure": {"vacuum_step_hafnia_less_silica_eV": -2.378, "slab_gap_eV": 4.872}, "structure_from_the_learned_potentials": {"cell_angstrom": [10.5, 10.5, 27.0], "elements": "O O O O Si O O Si O O O Si O O Si O O Si O O O O O O O O O O Si O Si O Si O O Si O Si O O O O Si O Si O O Si O O Si Si Si O O Si O O O O O Si Si O Si Si O Si Si Si O O O O O O O O O O O Hf Hf O Hf Hf O O O O O O O O O O O O O Hf O Hf O Hf O O O Hf O O O O Hf O O O O O Hf O Hf O Hf Hf Hf Hf Hf Hf Hf Hf O O O Hf Hf O O Hf O O O Hf O Hf O Be O O Be Be Be O", "tags": "10111101010011110011001101001001100010001001010101010111000000010100100111211111222121211122212122222212121112221111221211211111212212222222111211111111", "positions_angstrom": [[1.121, 1.89, 9.911], [8.316, 8.392, 5.414], [3.686, 5.844, 12.811], [0.753, 0.108, 11.865], [1.071, 1.654, 11.532], [8.594, 4.563, 12.48], [6.318, 6.711, 5.235], [4.026, 2.36, 11.413], [1.421, 1.264, 5.489], [6.393, 0.438, 10.443], [6.534, 1.057, 5.914], [5.37, 5.598, 5.927], [4.085, 9.753, 10.176], [4.272, 5.348, 9.756], [8.944, 7.598, 10.757], [10.421, 2.645, 12.111], [9.181, 1.003, 5.555], [1.27, 0.757, 8.786], [4.146, 3.909, 11.682], [6.876, 10.458, 13.119], [0.269, 9.429, 5.69], [5.67, 9.144, 5.722], [8.06, 7.187, 12.013], [3.268, 7.552, 8.906], [2.613, 5.385, 7.53], [6.168, 5.399, 11.997], [7.86, 4.992, 8.091], [8.038, 2.604, 7.272], [4.623, 5.744, 11.425], [3.978, 0.631, 5.69], [2.709, 4.539, 6.146], [9.282, 6.295, 9.875], [3.625, 8.219, 10.358], [3.137, 3.019, 6.443], [5.168, 0.045, 7.987], [8.206, 8.943, 8.314], [1.148, 9.797, 9.471], [0.126, 0.5, 6.073], [1.202, 4.577, 5.553], [2.591, 0.856, 7.859], [4.315, 1.818, 9.922], [9.595, 8.329, 7.735], [6.825, 8.054, 5.996], [4.768, 7.388, 11.104], [2.78, 1.459, 6.358], [7.859, 2.125, 11.78], [8.992, 4.563, 5.752], [7.544, 5.825, 12.724], [10.44, 6.802, 5.761], [2.588, 1.934, 12.034], [10.389, 5.257, 6.234], [1.007, 9.256, 11.002], [3.793, 6.082, 8.371], [10.288, 8.271, 11.294], [9.221, 3.711, 10.008], [6.673, 1.036, 11.929], [3.939, 5.173, 5.258], [8.042, 10.459, 7.748], [7.034, 8.044, 7.625], [0.086, 0.824, 7.685], [4.993, 6.322, 7.327], [9.786, 8.22, 6.12], [7.77, 4.099, 6.742], [8.174, 8.752, 9.895], [9.235, 4.966, 8.961], [5.018, 0.375, 9.556], [6.305, 4.276, 6.083], [5.329, 0.082, 6.364], [8.998, 3.282, 11.575], [7.97, 1.132, 6.637], [10.423, 5.112, 7.869], [2.317, 8.383, 11.317], [4.855, 8.677, 15.874], [9.955, 3.481, 18.184], [5.703, 7.031, 21.711], [9.771, 6.909, 18.101], [1.569, 10.487, 17.458], [7.426, 4.578, 16.714], [3.094, 1.834, 16.601], [0.408, 2.504, 16.081], [8.466, 1.78, 19.948], [1.746, 8.777, 21.337], [4.332, 0.028, 20.238], [3.79, 3.316, 14.3], [9.58, 3.53, 20.238], [5.929, 5.422, 17.627], [5.744, 5.274, 19.755], [9.877, 5.073, 16.083], [4.64, 5.484, 16.126], [7.02, 10.071, 16.593], [8.145, 7.026, 21.763], [2.893, 0.028, 21.762], [3.217, 5.278, 19.949], [4.063, 0.342, 14.289], [0.452, 7.03, 21.709], [4.848, 3.546, 17.894], [5.703, 3.527, 21.713], [0.496, 8.776, 19.752], [2.894, 3.527, 21.765], [1.745, 5.277, 21.337], [8.145, 0.027, 21.761], [6.998, 8.776, 21.338], [4.776, 0.008, 18.11], [1.746, 1.775, 21.337], [1.802, 7.137, 17.831], [0.494, 5.278, 19.751], [9.486, 10.344, 17.995], [0.332, 8.755, 17.443], [4.541, 7.13, 18.086], [3.216, 1.779, 19.949], [8.468, 8.777, 19.948], [8.465, 5.279, 19.947], [8.583, 6.608, 16.016], [7.059, 7.144, 17.315], [2.104, 3.825, 17.941], [9.668, 8.237, 15.914], [8.144, 3.529, 21.765], [5.744, 1.77, 19.755], [3.214, 7.122, 16.395], [0.493, 1.769, 19.753], [3.359, 3.87, 16.222], [5.717, 1.687, 15.414], [6.996, 1.776, 21.339], [5.859, 8.766, 17.649], [2.482, 0.021, 15.542], [0.713, 5.382, 17.617], [1.273, 1.985, 17.79], [8.902, 3.172, 16.525], [4.331, 3.529, 20.241], [5.669, 1.713, 17.498], [2.894, 7.027, 21.763], [5.744, 8.775, 19.755], [2.036, 8.584, 15.759], [9.582, 0.028, 20.236], [6.997, 5.277, 21.339], [3.216, 8.778, 19.948], [0.453, 3.53, 21.707], [4.332, 7.03, 20.238], [5.704, 0.029, 21.711], [0.453, 0.028, 21.709], [8.887, 1.289, 15.59], [5.915, 10.237, 14.831], [7.601, 1.926, 17.56], [9.582, 7.028, 20.236], [7.625, 6.201, 14.309], [4.579, 1.926, 14.177], [2.111, 5.444, 15.959], [0.949, 0.488, 14.576], [8.389, 0.486, 16.954], [3.724, 4.385, 13.136], [10.369, 1.303, 15.188], [5.225, 1.766, 12.439]]}, "structure_after_r2SCAN": {"cell_angstrom": [10.5, 10.5, 27.0], "elements": "O O O O Si O O Si O O O Si O O Si O O Si O O O O O O O O O O Si O Si O Si O O Si O Si O O O O Si O Si O O Si O O Si Si Si O O Si O O O O O Si Si O Si Si O Si Si Si O O O O O O O O O O O Hf Hf O Hf Hf O O O O O O O O O O O O O Hf O Hf O Hf O O O Hf O O O O Hf O O O O O Hf O Hf O Hf Hf Hf Hf Hf Hf Hf Hf O O O Hf Hf O O Hf O O O Hf O Hf O Be O O Be Be Be O", "tags": "10111101010011110011001101001001100010001001010101010111000000010100100111211111222121211122212122222212121112221111221211211111212212222222111211111111", "positions_angstrom": [[1.123, 1.905, 9.891], [8.316, 8.392, 5.414], [3.81, 5.765, 12.839], [0.65, 0.109, 11.776], [1.09, 1.634, 11.5], [8.645, 4.555, 12.438], [6.318, 6.711, 5.235], [4.04, 2.318, 11.337], [1.421, 1.264, 5.489], [6.485, 0.533, 10.276], [6.534, 1.057, 5.914], [5.37, 5.598, 5.927], [4.202, 9.745, 10.227], [4.288, 5.354, 9.742], [8.953, 7.597, 10.741], [10.493, 2.667, 12.116], [9.181, 1.003, 5.555], [1.27, 0.757, 8.786], [4.114, 3.869, 11.587], [6.968, 10.364, 12.863], [0.269, 9.429, 5.69], [5.67, 9.144, 5.722], [8.078, 7.18, 12.007], [3.289, 7.549, 8.947], [2.613, 5.385, 7.53], [6.227, 5.323, 11.821], [7.86, 4.992, 8.091], [8.038, 2.604, 7.272], [4.658, 5.712, 11.383], [3.978, 0.631, 5.69], [2.709, 4.539, 6.146], [9.244, 6.287, 9.867], [3.664, 8.232, 10.385], [3.137, 3.019, 6.443], [5.168, 0.045, 7.987], [8.206, 8.943, 8.314], [1.203, 9.783, 9.446], [0.126, 0.5, 6.073], [1.202, 4.577, 5.553], [2.591, 0.856, 7.859], [4.306, 1.81, 9.842], [9.595, 8.329, 7.735], [6.825, 8.054, 5.996], [4.778, 7.371, 11.146], [2.78, 1.459, 6.358], [7.951, 2.122, 11.737], [8.992, 4.563, 5.752], [7.548, 5.778, 12.624], [10.44, 6.802, 5.761], [2.632, 1.817, 11.972], [10.389, 5.257, 6.234], [1.022, 9.246, 10.97], [3.793, 6.082, 8.371], [10.346, 8.204, 11.23], [9.28, 3.699, 9.983], [6.765, 1.039, 11.78], [3.939, 5.173, 5.258], [8.042, 10.459, 7.748], [7.034, 8.044, 7.625], [0.086, 0.824, 7.685], [4.993, 6.322, 7.327], [9.786, 8.22, 6.12], [7.77, 4.099, 6.742], [8.188, 8.764, 9.9], [9.235, 4.966, 8.961], [5.049, 0.388, 9.525], [6.305, 4.276, 6.083], [5.329, 0.082, 6.364], [9.077, 3.284, 11.541], [7.97, 1.132, 6.637], [10.423, 5.112, 7.869], [2.37, 8.454, 11.356], [4.844, 8.462, 15.541], [9.967, 3.239, 17.845], [5.726, 6.789, 21.371], [9.799, 6.657, 17.763], [1.657, 10.218, 17.174], [7.47, 4.338, 16.456], [3.122, 1.572, 16.315], [0.447, 2.297, 15.752], [8.488, 1.538, 19.608], [1.768, 8.534, 20.997], [4.354, -0.214, 19.898], [3.86, 3.119, 14.101], [9.602, 3.288, 19.898], [5.963, 5.195, 17.302], [5.766, 5.032, 19.415], [9.903, 4.853, 15.754], [4.67, 5.238, 15.824], [7.044, 9.839, 16.281], [8.167, 6.784, 21.423], [2.916, -0.215, 21.422], [3.239, 5.036, 19.61], [4.131, 0.161, 13.99], [0.475, 6.787, 21.369], [4.892, 3.298, 17.58], [5.726, 3.285, 21.373], [0.518, 8.534, 19.412], [2.916, 3.285, 21.425], [1.767, 5.035, 20.997], [8.167, -0.215, 21.421], [7.02, 8.534, 20.998], [4.797, -0.228, 17.781], [1.768, 1.533, 20.997], [1.827, 6.873, 17.491], [0.516, 5.036, 19.411], [9.558, 10.152, 17.655], [0.407, 8.519, 17.102], [4.539, 6.905, 17.745], [3.239, 1.537, 19.609], [8.49, 8.535, 19.608], [8.487, 5.036, 19.607], [8.637, 6.42, 15.82], [7.081, 6.924, 17.081], [2.114, 3.543, 17.666], [9.683, 8.053, 15.616], [8.167, 3.287, 21.425], [5.766, 1.527, 19.415], [3.232, 6.86, 16.03], [0.516, 1.526, 19.413], [3.397, 3.612, 15.99], [5.776, 1.467, 15.14], [7.019, 1.534, 20.999], [5.85, 8.531, 17.31], [2.589, -0.25, 15.265], [0.75, 5.107, 17.279], [1.275, 1.71, 17.457], [8.936, 2.943, 16.168], [4.353, 3.286, 19.901], [5.742, 1.463, 17.202], [2.916, 6.785, 21.423], [5.767, 8.533, 19.415], [2.026, 8.329, 15.456], [9.604, -0.214, 19.896], [7.019, 5.035, 20.999], [3.239, 8.535, 19.608], [0.476, 3.287, 21.367], [4.354, 6.787, 19.898], [5.726, -0.214, 21.371], [0.475, -0.214, 21.369], [8.948, 1.046, 15.241], [5.958, 10.016, 14.508], [7.669, 1.676, 17.227], [9.604, 6.786, 19.896], [7.495, 6.102, 14.208], [4.66, 1.745, 13.95], [2.137, 5.158, 15.657], [1.068, 0.277, 14.336], [8.448, 0.261, 16.604], [3.811, 4.285, 13.061], [10.436, 1.085, 14.866], [5.303, 1.741, 12.304]]}, "run_times": ["melt and quench of 2 cells with the learned potential PET-MAD, 64 runs (152 atoms): 2,042 to 4,110 s each on 4 vCPUs (AMD EPYC, Intel Xeon).", "r²SCAN relaxation, 128 runs (152 atoms): 95 to 919 s each on 16 vCPUs (AMD EPYC, Intel Xeon).", "HSE06 single point, 4 runs (152 atoms): 384 to 696 s each on 16 vCPUs (AMD EPYC, Intel Xeon)."]}